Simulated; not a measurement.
{"formula": "Tl2ScNb6Cl18", "space_group": "R-3", "property": "electric field gradients and quadrupole couplings", "method": {"name": "r²SCAN", "program": "dft", "known_error": "In our tests on 74 crystals, none a known magnet or with a U, 83 quadrupole couplings lay typically 10% from the measured ones, but small ones can be far off, and in four salts with nearly degenerate d orbitals Fe's Mössbauer splittings were mostly 1.6 to 3 times too large."}, "notes": ["The gradients are for atoms at rest. Vzz is the tensor's principal value of largest size. A coupling is the size of eQVzz/h, for the isotope's tabulated quadrupole moment Q (Stone, IAEA, INDC(NDS)-0833, 2021). A site's number counts its element's sites in the structure's order.", "Spin–orbit coupling is left out, which can move the gradients at and beside Tl. In our tests it moved some heavy elements' by next to nothing, and Bi's in Bi₂Se₃ by over half.", "We haven't compared a gradient at Tl with measurement, so the known error doesn't cover it.", "The gradients are those of the magnetic state, whose order, uneven filling of the orbitals or slight distortion can give a site a gradient or an asymmetry that the structure's symmetry forbids. Where it makes a site's atoms differ, the largest is given. An NQR line leaves out the hyperfine field of that order, which would split it.", "The remaining notes are on the crystal's structure and ground state.", "r²SCAN can choose the wrong magnetic order, or give one to a crystal that really has none."], "caution": "The crystal's structure or ground state is in some doubt; see the notes after the results.", "values": {"sites": {"Tl": {"Vzz_1e21_V_per_m2": -2.67, "asymmetry": 0.0}, "Sc": {"Vzz_1e21_V_per_m2": -0.23, "asymmetry": 0.0, "isotope": "45Sc", "quadrupole_coupling_size_MHz": 1.2, "highest_NQR_line_MHz": 0.257}, "Nb": {"Vzz_1e21_V_per_m2": -5.74, "asymmetry": 0.44, "isotope": "93Nb", "quadrupole_coupling_size_MHz": 44.4, "highest_NQR_line_MHz": 7.28}, "Cl1": {"Vzz_1e21_V_per_m2": 10.2, "asymmetry": 0.53, "Vzz_axis": "at 24° to its shortest bond (to Sc)", "isotope": "35Cl", "quadrupole_coupling_size_MHz": 20.2, "highest_NQR_line_MHz": 10.6}, "Cl2": {"Vzz_1e21_V_per_m2": -7.69, "asymmetry": 0.7, "Vzz_axis": "at 86° to its shortest bond (to Nb)", "isotope": "35Cl", "quadrupole_coupling_size_MHz": 15.2, "highest_NQR_line_MHz": 8.2}, "Cl3": {"Vzz_1e21_V_per_m2": 7.01, "asymmetry": 0.8, "Vzz_axis": "at 34° to its shortest bond (to Nb)", "isotope": "35Cl", "quadrupole_coupling_size_MHz": 13.8, "highest_NQR_line_MHz": 7.62}}}, "structure": {"cell": {"a": 9.3, "c": 25.281}, "sites": [["Tl", "6c", 0, 0, 0.2797], ["Sc", "3a", 0, 0, 0], ["Nb", "18f", 0.0462, 0.2023, 0.5449], ["Cl", "18f", 0.0267, 0.234, 0.9427], ["Cl", "18f", 0.0449, 0.2435, 0.1679], ["Cl", "18f", 0.0531, 0.2338, 0.3889]], "relaxed_in": "r²SCAN", "starting_structure": "a guess, made by putting other elements into another crystal's structure, and relaxing or resizing it with learned potentials"}, "ground_state": {"method": "r²SCAN", "program": "dft", "energy_above_hull_meV_per_atom": 3, "magnetic_order": "ferromagnetic", "kind_of_order_is_decided_in_this_method": false}, "notes_on_the_results": {"notes": ["By Löwdin's projections, Cl1's p orbital along the axis of Vzz holds 1.73 electrons, and the two across it 1.89 each on average; Cl2's p orbital along the axis of Vzz holds 1.86 electrons, and the two across it 1.72 each on average; Cl3's p orbital along the axis of Vzz holds 1.70 electrons, and the two across it 1.81 each on average. These counts move charge from anions to cations, so they compare only between sites with like neighbours, and to about 0.03 electron. In our tests an imbalance of under 0.2 electron followed the gradient poorly.", "The remaining notes are on the crystal's structure and ground state.", "In r²SCAN, a gap as narrow as this crystal's is often half the real one, or less."]}, "run_times": {"this_property": ["r²SCAN single point with electric field gradients (27 atoms, 4×4×4 k-mesh, spin-polarised): 24 s on 16 vCPUs (AMD EPYC).", "r²SCAN single point (27 atoms, 4×4×4 k-mesh, spin-polarised): 84 s on 16 vCPUs (Intel Xeon).", "Together these used 29 vCPU-minutes."]}}